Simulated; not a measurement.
{"formula": "Mg2InAlF8", "space_group": "C2/m", "property": "lattice thermal conductivity", "of": {"temperature_K": 300}, "method": {"name": "harmonic phonons by finite displacements in r²SCAN", "program": "Our DFT code for the forces and phonopy 4.13 for the interpolation, with our own scripts for the force constants and sums", "known_error": "In our tests of r²SCAN, 11 of 136 crystals with a measured structure had an imaginary mode, and in 7 crystals whose lowest mode was at 20i to 73i cm⁻¹, VASP's lay within 9 cm⁻¹ of it."}, "notes": ["The remaining notes are on the crystal's structure and ground state.", "The gap of a halide in r²SCAN is typically 25 to 35% too narrow, by our tests."], "caution": "Some of these results are doubtful; see the notes after them.", "structure": {"cell": {"a": 7.945, "b": 6.017, "c": 7.184, "beta": 107.89}, "sites": [["Mg", "4i", 0.4496, 0, 0.7713], ["In", "2a", 0, 0, 0], ["Al", "2c", 0, 0, 0.5], ["F", "4i", 0.2336, 0, 0.5572], ["F", "4i", 0.3432, 0, 0.9851], ["F", "8j", 0.017, 0.2181, 0.6835]], "relaxed_in": "r²SCAN", "starting_structure": "a calculated one from the Alexandria database"}, "values": {"conductivity_W_per_m_K": null}, "ground_state": {"method": "r²SCAN", "program": "our DFT code", "energy_above_hull_meV_per_atom": 121, "magnetic_order": "none"}, "notes_on_the_results": {"notes": ["No conductivity was calculated, since the Boltzmann equation needs every phonon to be real.", "There are imaginary modes at 8 of the 9 wavevectors that were calculated. The lowest calculated mode is 60i cm⁻¹ at Γ. It has 65% of its kinetic energy on In and 26% on F, and moves the atoms mostly along a. In moves furthest. So the crystal would distort at 0 K, unless zero-point motion prevents it. Heat can make such a structure stable, which harmonic phonons can't show."]}, "run_times": {"this_property": ["Our DFT code, r²SCAN single point, 27 runs (12 atoms, 96 k-points): 12 to 35 s each on 4 vCPUs (Intel Xeon), summing to 10 min.", "Our DFT code, r²SCAN single point, 115 runs: from 6 s (24 atoms, 48 k-points) to 43 s (48 atoms, 24 k-points) on 16 vCPUs, summing to 36 min.", "Our DFT code, r²SCAN DFPT permittivity and Born charges with their ground state (12 atoms, 75 k-points, further k-points of its own for the field's response): 8 s on 16 vCPUs (AMD EPYC).", "phonopy, phonon spectrum and thermal properties from given force constants (12 atoms): 4 s on 4 vCPUs (AMD EPYC).", "phonopy, phonon density of states from given force constants (12 atoms): 2 s on 4 vCPUs (AMD EPYC).", "Together these used 10 vCPU-hours."]}}